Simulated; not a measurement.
{"formula": "MgPd2PtB", "space_group": "P4/mmm", "property": "orbital make-up of the electronic states", "method": {"name": "r²SCAN, with Löwdin's projections of the states", "program": "our DFT code", "known_error": "In our tests on 61 crystals, our DFT code and VASP agreed within 0.05 eV on a centre and 1 point on a share nine times in ten, but another choice of orbitals often changes a share by 10 to 60% of itself, and typically moves a centre by 0.1 eV, or by 0.3 for an early metal's d and 0.7 for a metal's p."}, "notes": ["Our DFT code projects the states on free atoms' orbitals, made orthogonal by Löwdin's method, and our own script averages over energy, so counts and shares are approximate.", "A shell's centre is the mean energy of the middle 80% of its filled states, over all its element's atoms, and its marks are the means around their 10% and 90% points. Its count includes its share of the bonds, so a formally empty shell has one too.", "Energies are from the Fermi level, and states are counted down to −12 eV, or −17 for B 2p. A shell may have gaps between its marks, so its centre is a mean and needn't be a level. Weight in a distant band can pull a mark far out, and the centre too.", "Densities of states are of both spins, and are converged to about 5%, except beside narrow peaks and in dips. Those at the Fermi level are averaged over about 0.1 eV, so beside a steep edge they take in its tail.", "The rest of the states lies in shells that aren't named, such as most elements' outer s, or in no orbital, as between the atoms. Most metals' empty p shells aren't projected on, so their neighbours' counts and shares take in part of that weight.", "These states are calculated without spin–orbit coupling, which would split Pt 5d."], "values": {"filled_shells": {"Pd 4d": {"electrons_per_atom": 9.3, "centre_eV": -3.57, "lower_mark_eV": -5.9, "upper_mark_eV": -1.8}, "Pt 5d": {"electrons_per_atom": 9.0, "centre_eV": -3.93, "lower_mark_eV": -6.4, "upper_mark_eV": -1.9}, "B 2p": {"electrons_per_atom": 2.6, "centre_eV": -5.27, "lower_mark_eV": -7.5, "upper_mark_eV": -1.3}}, "states_at_the_fermi_level_per_eV_per_atom": 0.5, "mean_states_per_eV_per_atom_in_ranges_from_the_fermi_level": {"−1.5 to 0 eV": 0.26, "−0.3 to 0 eV": 0.48, "0 to 0.3 eV": 0.46, "0 to 1.5 eV": 0.33}, "shares_at_the_fermi_level_percent": {"Pd 4d": 32, "B 2p": 22, "Pt 5d": 15, "the rest": 31}, "states_at_the_fermi_level_per_eV_per_atom_of_its_element": {"Pd 4d": 0.4, "Pt 5d": 0.37, "B 2p": 0.55}}, "structure": {"cell": {"a": 4.188, "c": 4.119}, "sites": [["Mg", "1a", 0, 0, 0], ["Pd", "2e", 0, 0.5, 0.5], ["Pt", "1c", 0.5, 0.5, 0], ["B", "1d", 0.5, 0.5, 0.5]], "relaxed_in": "r²SCAN", "starting_structure": "a calculated one, made by putting other elements into a structure from the Materials Project or the Crystallography Open Database and relaxing it with the learned potential PET-OMat"}, "ground_state": {"method": "r²SCAN", "program": "our DFT code", "energy_above_hull_meV_per_atom": 80, "magnetic_order": "none"}, "notes_on_the_results": {"notes": ["Within 1.5 eV of the Fermi level the density of states, per eV and atom and averaged over about 0.1 eV, is highest (0.94) at the lower end of that range. Within 1.5 eV of the Fermi level it is lowest (0.030) at −0.75 eV."]}, "run_times": {"this_property": ["Our DFT code, r²SCAN single point with density of states (5 atoms, 9×9×9 k-mesh, 16×16×16 k-mesh for the density of states): 31 s on 4 vCPUs (AMD EPYC)."]}}